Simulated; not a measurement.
{"formula": "NbS2", "space_group": "P6_3/mmc", "property": "effective masses", "method": {"name": "r²SCAN+rVV10 without spin–orbit coupling or phonons, as the bare bands' conductivity masses, averaged over each edge's carriers at 300 K", "program": "The DFT code and BoltzTraP2 26.3.1", "known_error": "We have no test on magnets, whose masses depend strongly on the functional."}, "notes": ["A carrier's mass is the harmonic mean over directions.", "The distance to the next band is the least at one k-point, among the states within 0.1 eV of the edge.", "The masses are averaged over magnetic domains.", "The moments are held in their order, which a real crystal may have lost at 300 K. Another order, even of nearly the same energy, can halve or double a heavy mass.", "The magnetic cell is 4 times as large as the crystal's primitive cell. That folds the bands, so the next band can be the same one, brought from another wavevector.", "The remaining notes are on the crystal's structure and ground state.", "r²SCAN+rVV10 can choose the wrong magnetic order, or give one to a crystal that really has none."], "caution": "Some of these results are doubtful; see the notes after them.", "structure": {"cell": {"a": 3.34, "c": 12.139}, "sites": [["Nb", "2b", 0, 0, 0.25], ["S", "4f", "1/3", "2/3", 0.1216]], "relaxed_in": "r²SCAN+rVV10", "starting_structure": "a calculated one from the Materials Project"}, "values": {"electron_mass_mₑ": 2.6, "electron_masses_by_direction_mₑ": {"in the ab plane": 1.9, "along c": 9.3}, "electron_density_of_states_mass_mₑ": 6.0, "effective_density_of_conduction_states_at_300_K_per_cm3": 3.7e+20, "distance_to_the_next_conduction_band_of_its_spin_eV": 0.0, "hole_mass_mₑ": 2.8, "hole_masses_by_direction_mₑ": {"in the ab plane": 2.8, "along c": 2.7}, "hole_density_of_states_mass_mₑ": 5.0, "effective_density_of_valence_states_at_300_K_per_cm3": 2.8e+20, "distance_to_the_next_valence_band_of_its_spin_eV": 0.0}, "ground_state": {"method": "r²SCAN+rVV10", "program": "dft", "energy_above_hull_meV_per_atom": 0, "magnetic_order": "antiferromagnetic"}, "notes_on_the_results": {"notes": ["The gap of these bands, 0.15 eV, is well under HSE06's, 0.53, but HSE06 can overstate the gaps of such compounds, so either may be the nearer.", "The real crystal may be a metal, without these band edges.", "The remaining notes are on the crystal's structure and ground state.", "In its magnetic order, a distortion shifts atoms by up to 0.02 Å, which is averaged out in the structure that is given.", "Calculated moments can open a gap as narrow as this crystal's in one that is really a metal, as r²SCAN's do in TaSe₂, though a real gap may also be wider."]}, "run_times": {"this_property": ["r²SCAN+rVV10 single point with band energies, 7 runs (24 atoms, 256 k-points, spin-polarised): from 72 s (bands at 28 k-points) to 2.3 min (bands at 320 k-points) on 16 vCPUs (AMD EPYC), summing to 13 min.", "BoltzTraP2, band interpolation and Boltzmann transport (24 atoms, 18 bands, 661 irreducible k-points): 16 s on 4 vCPUs (Intel Xeon).", "Together these used 3.4 vCPU-hours."]}}